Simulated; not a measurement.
{"formula": "Mg3Pt2Sn", "space_group": "Pmc2_1", "property": "orbital make-up of the electronic states", "method": {"name": "r²SCAN, with Löwdin's projections of the states", "program": "our DFT code", "known_error": "In our tests on 61 crystals, our DFT code and VASP agreed within 0.05 eV on a centre and 1 point on a share nine times in ten, but another choice of orbitals often changes a share by 10 to 60% of itself, and typically moves a centre by 0.1 eV, or by 0.3 for an early metal's d and 0.7 for a metal's p."}, "notes": ["Our DFT code projects the states on free atoms' orbitals, made orthogonal by Löwdin's method, and our own script averages over energy, so counts and shares are approximate.", "A shell's centre is the mean energy of the middle 80% of its filled states, over all its element's atoms, and its marks are the means around their 10% and 90% points. Its count includes its share of the bonds, so a formally empty shell has one too.", "Energies are from the Fermi level, and states are counted down to −12 eV, or −17 for Sn 5s and Sn 5p. A shell may have gaps between its marks, so its centre is a mean and needn't be a level. Weight in a distant band can pull a mark far out, and the centre too.", "Densities of states are of both spins, and are converged to about 5%, except beside narrow peaks and in dips. Those at the Fermi level are averaged over about 0.1 eV, so beside a steep edge they take in its tail.", "These states are calculated without spin–orbit coupling, which would split Pt 5d and Sn 5p."], "caution": "Some of these results are doubtful; see the notes after them.", "structure": {"cell": {"a": 4.115, "b": 8.379, "c": 6.408}, "sites": [["Mg", "2a", 0, 0.0699, 0], ["Mg", "2a", 0, 0.2956, 0.4], ["Mg", "2b", 0.5, 0.1963, 0.6967], ["Pt", "2a", 0, 0.3956, 0.7933], ["Pt", "2b", 0.5, 0.1122, 0.2896], ["Sn", "2b", 0.5, 0.408, 0.0899]], "relaxed_in": "r²SCAN", "starting_structure": "a calculated one from the Alexandria database"}, "values": {"filled_shells": {"Pt 5d": {"electrons_per_atom": 9.4, "centre_eV": -3.47, "lower_mark_eV": -4.6, "upper_mark_eV": -2.3}, "Sn 5s": {"electrons_per_atom": 1.6, "centre_eV": -7.57, "lower_mark_eV": -9.9, "upper_mark_eV": -1.8}, "Sn 5p": {"electrons_per_atom": 3.1, "centre_eV": -3.63, "lower_mark_eV": -6.6, "upper_mark_eV": -0.6}}, "states_at_the_fermi_level_per_eV_per_atom": 0.36, "mean_states_per_eV_per_atom_in_ranges_from_the_fermi_level": {"−1.5 to 0 eV": 0.34, "−0.3 to 0 eV": 0.36, "0 to 0.3 eV": 0.33, "0 to 1.5 eV": 0.3}, "shares_at_the_fermi_level_percent": {"Sn 5p": 26, "Pt 5d": 15, "Sn 5s": 3, "the rest": 56}, "states_at_the_fermi_level_per_eV_per_atom_of_its_element": {"Pt 5d": 0.16, "Sn 5s": 0.073, "Sn 5p": 0.57}}, "ground_state": {"method": "r²SCAN", "program": "our DFT code", "energy_above_hull_meV_per_atom": 78, "magnetic_order": "none"}, "notes_on_the_results": {"notes": ["Within 1.5 eV of the Fermi level the density of states, per eV and atom and averaged over about 0.1 eV, is highest (0.38) at +0.05 eV. Within 1.5 eV of the Fermi level it is lowest (0.26) at +0.40 eV.", "The rest of the states lies in shells that aren't named, such as most elements' outer s, or in no orbital, as between the atoms. At the Fermi level it is so large that the named shells are a poor description. Most metals' empty p shells aren't projected on, so their neighbours' counts and shares take in part of that weight."]}, "run_times": {"this_property": ["Our DFT code, r²SCAN single point with density of states (12 atoms, 270 k-points, 1,280-point k-mesh for the density of states): 52 s on 16 vCPUs (AMD EPYC)."]}}